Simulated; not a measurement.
{"film": "amorphous InGaZnO₄ of low density (5.24 g/cm³)", "defect": "one added H", "method": "Plane-wave PAW DFT in VASP 6.6.1, with the potentials In_d, Ga_d_GW, Zn, O and H, at 450 eV, in a periodic amorphous cell of about 72 metal atoms, made self-consistent at the one k-point (¼, ¼, ¼). Each run begins with a rough one in PBEsol, which in a charged cell gives a BRMIX warning, as it starts from neutral atoms. Every run is a single point at a structure that r²SCAN relaxed in our DFT code, in a cell that a learned potential had quenched. A defect's structure is a minimum from a search about one site. It needn't be the lowest there, nor its charge the stable one. The cell has one defect for about 100 O, and a uniform background cancels any charge. Its O are matched to the perfect film's by the least movement, which also names any vacant site, and a distance from the defect is from the nearest of that site and its H. r²SCAN and LAK are meta-GGAs, and HSE06 is a screened hybrid. A quadrupole coupling, as NMR sees it, is C_Q = eQV_zz/h, where V_zz is the largest principal value in size of the electric field gradient at the nucleus, with the atoms at rest and no spin. η is that tensor's asymmetry, from 0 to 1, and near 1 the sign of C_Q means little. Q is 2.85783 for ²H, −25.58 for ¹⁷O, 772 for ¹¹⁵In, 107 for ⁷¹Ga and 122 for ⁶⁷Zn, in mb (Pyykkö, Mol. Phys. 116, 1328, 2018), the last good to 8%. The cores are frozen, so their polarisation is left out. The atoms described are any H, any hydroxyl's O, the nearest metal to any H on metal and, where electrons are trapped, the nearby metal or pair of metals whose spheres gain most s electrons in r²SCAN. Beside an H, those must also match the metals that hold the electrons in our DFT code. If that leaves no O or no metal, the most changed one is added, which is that within 4 Å whose 1s level the defect moves most, up or down. In, Ga and Zn count as bonded to O within 2.65, 2.35 and 2.5 Å, and to H within 2.45, 2.2 and 2.25, and H to O within 1.3.", "film's_making": "The film is modelled by 8 cubic, periodic and stoichiometric cells of 168 atoms, with no surface and no hydrogen of their own. A learned potential cooled each from a melt, at 10 K/ps from 1,900 to 700 K, in a swollen box that it then released, which left it less dense, with wider voids. r²SCAN relaxed the cells to zero pressure, though a cube keeps a shear stress of about 1 GPa, and aged them: it put a vacancy (neutral, and +2) or a proton at each O, or a hydride beside each metal atom, relaxed, undid that and relaxed again, and kept any form that was over 0.04 eV lower with no O–O or metal–metal bond. A wider search can still find lower ones. A sputtered or ALD film isn't made so, and its structure may differ.", "known_errors": "Against PySCF's r²SCAN with all electrons in 11 small molecules, the gradients at In, Ga and Zn were on average 10 to 12% too small with the usual potentials, and 2 to 4% with semicore ones, which free the next s and p shells. With either they were about 4% too small at O, and 3% too large at H. In four cells of amorphous InGaZnO₄, semicore potentials raised In's by 10%, Ga's by 9% and Zn's by 4%. No value here is corrected for that. In five defects' cells with the usual potentials, a cutoff of 600 eV or four k-points moved an element's in r²SCAN by under 1% on average. No larger cell was tried, and no second code has repeated a film.", "lab_check": "Against seven measured couplings of Zn, Ga and O in crystalline oxides and hydroxides, r²SCAN's median miss was 20%, which misses our bar of 15%, LAK's 20% and HSE06's 18%. r²SCAN's were 20 to 26% too small at three Ga, 43% at the one Zn, and up to 17% too large at three O. With semicore potentials, which we tried afterwards, its median miss was 18%. We found none at In or H, or in a film.", "series": "Quadrupole couplings: added H atoms in amorphous InGaZnO₄ of low density (5.24 g/cm³)", "cell": {"name": "cell 8, site 75", "atoms_with_no_defect": "In24 Ga24 Zn24 O96", "side_Å": 13.34, "film's_density_g/cm³": 5.24}, "charge": "−1", "hydrogen_is": "a hydroxyl", "atoms_within_4_Å_of_the_defect_or_described_below,_by_their_numbers_in_this_cell,_xyz_in_Å": "H 168: 0.00 0.00 0.00; O 139: -0.79 -0.30 -0.47; O 125: 1.57 0.20 -1.71; Zn 53: -0.29 0.21 -2.34; Zn 51: -2.27 0.78 0.24; Ga 28: -0.27 -2.68 0.10; O 75: 0.14 -2.12 1.87; O 138: -1.92 0.21 2.10; In 2: 1.85 -1.93 -1.39; O 111: -0.54 2.10 -2.38; O 163: -2.16 -2.52 0.57; Zn 71: -1.70 -1.67 2.43; Zn 50: 0.54 3.13 -1.21; O 100: -2.72 2.59 -0.17; O 80: -3.73 -0.15 -0.85; O 122: 1.37 3.56 0.44; Ga 45: 2.79 1.26 -2.48; O 107: 3.65 -1.47 -0.33; Ga 25: 1.69 -2.29 2.78; O 159: -1.29 -0.79 -3.70", "about_this_form": ["Its H is bonded as at charge +1, and metals nearby trap the two further electrons. Except in Ga-rich films with no In, such forms nearly always lie over their site's form at +1 in HSE06, even with the Fermi level at the conduction edge.", "The film doesn't go back once this defect is undone, so its changes include a lasting rearrangement."], "nuclei": [{"nucleus": "²H of atom 168", "is": "a hydroxyl's H", "neighbours_(and_how_many_O_each_metal_has)": "nearest O at 0.967 and 2.33 Å; its O has Zn at 1.96 Å (4 O), Zn at 2.01 Å (4 O)", "C_Q_MHz": {"r²SCAN": 0.3, "LAK": 0.301, "HSE06": 0.302}, "η": {"r²SCAN": 0.03, "LAK": 0.03, "HSE06": 0.03}}, {"nucleus": "¹⁷O of atom 139", "is": "a hydroxyl's O", "neighbours_(and_how_many_O_each_metal_has)": "Zn at 1.96 Å (4 O), Zn at 2.01 Å (4 O); H at 0.967 Å", "from_the_defect_Å": 0.97, "in_the_perfect_film": "Ga at 1.81 Å (4 O), Zn at 2.01 Å (4 O), In at 2.08 Å (5 O)", "moved_from_there_Å": 2.03, "in_the_perfect_film_in_r²SCAN": {"C_Q_MHz": 5.2, "η": 0.23}, "C_Q_MHz": {"r²SCAN": -6.6, "LAK": -6.99, "HSE06": -6.63}, "η": {"r²SCAN": 0.3, "LAK": 0.28, "HSE06": 0.3}}, {"nucleus": "¹¹⁵In of atom 2", "is": "a metal with a share of the trapped electrons", "neighbours": "O at 2.10, 2.14, 2.16 and 2.55 Å; nearest metal Ga at 2.70 Å", "from_the_defect_Å": 3.01, "in_the_perfect_film": "O at 2.05, 2.08, 2.08, 2.14 and 2.38 Å; nearest metal Zn at 3.01 Å", "moved_from_there_Å": 0.35, "s_electrons_gained_in_r²SCAN": 0.14, "in_the_perfect_film_in_r²SCAN": {"C_Q_MHz": 142, "η": 0.35}, "C_Q_MHz": {"r²SCAN": -307, "LAK": -315, "HSE06": -333}, "η": {"r²SCAN": 0.23, "LAK": 0.23, "HSE06": 0.22}}, {"nucleus": "⁷¹Ga of atom 28", "is": "a metal with a share of the trapped electrons", "neighbours": "O at 1.90, 1.92 and 1.96 Å; nearest metal In at 2.70 Å", "from_the_defect_Å": 2.69, "in_the_perfect_film": "O at 1.81, 1.84, 1.86 and 1.88 Å; nearest metal Zn at 2.86 Å", "moved_from_there_Å": 0.32, "s_electrons_gained_in_r²SCAN": 0.06, "in_the_perfect_film_in_r²SCAN": {"C_Q_MHz": 16.1, "η": 0.4}, "C_Q_MHz": {"r²SCAN": 17.6, "LAK": 18.3, "HSE06": 18.3}, "η": {"r²SCAN": 0.75, "LAK": 0.82, "HSE06": 0.77}}], "other_atoms_within_4_Å": {"columns": "the atom (and its neighbours), its distance from the defect in Å, C_Q in MHz in the perfect film in r²SCAN, the same here in r²SCAN, LAK and HSE06, and η here in r²SCAN", "rows": ["O 125 (InGaZn) 2.33 4.05 -4.29 -3.98 -4.48 0.81", "Zn 53 (4 O) 2.37 22.8 14.1 14.6 14.6 0.21", "Zn 51 (4 O) 2.42 -16.8 -18.7 -18.9 -19.4 0.83", "O 75 (Ga2Zn) 2.83 5.33 5.24 4.76 5.40 0.61", "O 138 (GaZn2) 2.85 5.72 5.34 4.87 5.52 0.48", "O 111 (InZn2, was InZn3) 3.22 -1.91 3.63 3.26 3.81 0.09", "O 163 (Ga2Zn2) 3.37 -2.88 -2.96 -2.80 -3.11 0.11", "Zn 71 (4 O) 3.40 20.9 22.1 22.4 22.3 0.09", "Zn 50 (4 O) 3.40 -22.8 -33.6 -33.7 -35.4 0.75", "O 100 (In2Zn, was In2Zn2) 3.76 -2.52 5.29 4.80 5.58 0.47", "O 80 (GaZn2) 3.83 3.87 4.87 4.56 5.03 0.72", "O 122 (In2Zn) 3.83 4.77 4.38 4.01 4.65 0.47", "Ga 45 (4 O) 3.94 18.4 -19.4 -19.5 -20.4 0.92", "O 107 (In2Zn) 3.95 5.48 5.12 4.65 5.43 0.89", "Ga 25 (4 O) 3.98 16.7 -16.7 -16.6 -17.4 0.88", "O 159 (InGaZn) 4.00 6.07 6.00 5.51 6.23 0.23"]}, "run_times": ["r²SCAN ground state, with core levels and field gradients, in VASP, 2 runs (168 to 169 atoms): 573 to 844 s each on 16 vCPUs (AMD EPYC).", "LAK ground state, with core levels and field gradients, in VASP (169 atoms): 765 s on 16 vCPUs (Intel Xeon).", "HSE06 ground state, with core levels and field gradients, in VASP (169 atoms): 3,348 s on 16 vCPUs (AMD EPYC)."]}